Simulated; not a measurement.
{"formula": "Sc2V4Co3C3", "space_group": "C2/c", "property": "electric field gradients and quadrupole couplings", "method": {"name": "r²SCAN", "program": "dft", "known_error": "In our tests on 74 crystals, none a known magnet or with a U, 83 quadrupole couplings lay typically 10% from the measured ones, but small ones can be far off, and in four salts with nearly degenerate d orbitals Fe's Mössbauer splittings were mostly 1.6 to 3 times too large."}, "notes": ["The gradients are for atoms at rest. Vzz is the tensor's principal value of largest size. A coupling is the size of eQVzz/h, for the isotope's tabulated quadrupole moment Q (Stone, IAEA, INDC(NDS)-0833, 2021). A site's number counts its element's sites in the structure's order.", "The gradients are those of the magnetic state, whose order, uneven filling of the orbitals or slight distortion can give a site a gradient or an asymmetry that the structure's symmetry forbids. Where it makes a site's atoms differ, the largest is given. An NQR line leaves out the hyperfine field of that order, which would split it.", "The remaining notes are on the crystal's structure and ground state.", "r²SCAN puts the magnetic metals Cr, Fe and Co too low in energy beside many of their compounds, so one that has been made can seem unstable, most of all where that element is among its competing phases.", "r²SCAN can give a metal moments that are too large, or that the real one lacks, and can choose the wrong order."], "values": {"sites": {"Sc": {"Vzz_1e21_V_per_m2": 1.63, "asymmetry": 0.66, "isotope": "45Sc", "quadrupole_coupling_size_MHz": 8.67, "highest_NQR_line_MHz": 1.77}, "V1": {"Vzz_1e21_V_per_m2": -1.63, "asymmetry": 0.12, "Vzz_axis": "at 82° to its shortest bond (to C)", "isotope": "51V", "quadrupole_coupling_size_MHz": 2.05, "highest_NQR_line_MHz": 0.439}, "V2": {"Vzz_1e21_V_per_m2": -1.67, "asymmetry": 0.33, "Vzz_axis": "at 82° to its shortest bond (to C)", "isotope": "51V", "quadrupole_coupling_size_MHz": 2.09, "highest_NQR_line_MHz": 0.444}, "Co1": {"Vzz_1e21_V_per_m2": 4.78, "asymmetry": 0.47, "isotope": "59Co", "quadrupole_coupling_size_MHz": 48.6, "highest_NQR_line_MHz": 10.2}, "Co2": {"Vzz_1e21_V_per_m2": 4.61, "asymmetry": 0.32, "isotope": "59Co", "quadrupole_coupling_size_MHz": 46.8, "highest_NQR_line_MHz": 9.92}, "C1": {"Vzz_1e21_V_per_m2": 0.93, "asymmetry": 0.41}, "C2": {"Vzz_1e21_V_per_m2": -0.74, "asymmetry": 0.51}}}, "structure": {"cell": {"a": 8.879, "b": 5.139, "c": 12.896, "beta": 103.83}, "sites": [["Sc", "8f", 0.039, 0.0815, 0.8796], ["V", "8f", 0.1115, 0.4072, 0.0838], ["V", "8f", 0.2261, 0.4208, 0.4165], ["Co", "4e", 0, 0.4173, 0.25], ["Co", "8f", 0.2488, 0.1639, 0.2498], ["C", "4c", 0.25, 0.25, 0], ["C", "8f", 0.0865, 0.2594, 0.4999]], "relaxed_in": "r²SCAN", "starting_structure": "a calculated one from the Open Quantum Materials Database"}, "ground_state": {"method": "r²SCAN", "program": "dft", "energy_above_hull_meV_per_atom": 36, "magnetic_order": "antiferromagnetic"}, "notes_on_the_results": {"notes": ["By Löwdin's projections, V1's d orbitals hold 3.90 electrons, and dxy + dx²−y² − (dxz + dyz)/2 − dz² is −0.05, with z along the axis of Vzz; V2's d orbitals hold 3.90 electrons, and dxy + dx²−y² − (dxz + dyz)/2 − dz² is −0.06, with z along the axis of Vzz. These counts move charge from anions to cations, so they compare only between sites with like neighbours, and to about 0.03 electron. A positive imbalance makes Vzz more positive, but uneven p orbitals, which aren't counted, often outweigh it.", "At Sc, Co1, Co2, C1 and C2, a coarser mesh of k-points may change the gradient by up to a quarter, or by 0.04 × 10²¹ V/m² where it is small."]}, "run_times": {"this_property": ["r²SCAN single point with electric field gradients, 2 runs (24 atoms, spin-polarised): 8.1 min (300 k-points) and 12 min (735 k-points) on 16 vCPUs (Intel Xeon).", "r²SCAN single point (24 atoms, 300 k-points, spin-polarised): 3.7 min on 16 vCPUs (AMD EPYC).", "Together these used 6.5 vCPU-hours."]}}